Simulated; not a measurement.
{"formula": "CoPd2Cu", "space_group": "R-3m", "property": "optical response and colour of a metal", "method": {"name": "r²SCAN", "program": "dft", "known_error": "In our tests on 21 metals, its reflectance near 633 nm missed the measured one by 4 percentage points in the median, but by 19 to 28 in copper, TiN and AuAl₂, and in an earlier test by 38 in VN."}, "notes": ["The spectrum is that of independent particles, without local fields or spin–orbit coupling. The free electrons' damping isn't calculated, but taken as 0.1 eV. The transitions between bands are smeared by 0.1 eV, and their lifetimes, which would smooth peaks and dips, are left out.", "A reflectance is a flat surface's at normal incidence, and the colour is that of its mirror reflection in daylight. They and ε are means over polarisations. The film is free-standing and has that mean ε, and the sunlight is AM1.5G. The sphere is far smaller than the wavelength, and a value for a range is a mean over photon energy.", "r²SCAN puts the filled d bands of Cu too high, so any transitions from them begin too low, in a true metal by some tenths of an eV. These are the figures of the magnetic order that is given, and can change much with that order. The plasma energy and colour can be far off if the moments are false.", "The lowest plasmon is taken as the first energy at which ε₁ rises through zero with an ε₂ under 2, or under 5 if that zero is sharp.", "The remaining notes are on the crystal's structure and ground state.", "r²SCAN puts the magnetic metals Cr, Fe and Co too low in energy beside many of their compounds, so one that has been made can seem unstable, most of all where that element is among its competing phases.", "r²SCAN can give a metal moments that are too large, or that the real one lacks, and can choose the wrong order."], "values": {"unscreened_plasma_energy_of_free_electrons_eV": 6.51, "least_unscreened_plasma_energy_over_polarisations_eV": 5.9, "polarisation_of_plasmon_and_onset": "across c", "lowest_plasmon_eV": null, "interband_onset_eV": null, "reflectance_percent": {"450 nm": 63, "550 nm": 66, "633 nm": 66, "650 nm": 66}, "permittivity_at_633_nm": {"ε1": -11, "ε2": 22}, "interband_ε2": {"0.5 eV": 47, "0.75 eV": 44, "1 eV": 40, "1.25 eV": 32, "1.5 eV": 26, "2 eV": 21, "3 eV": 11, "5 eV": 4.9}, "plasmonic_quality_−ε1/ε2_at_633_nm": 0.48, "colour_CIELAB": {"L*": 85, "a*": -1, "b*": 2, "C*": 2}, "sunlight_absorbed_by_an_opaque_piece_percent": 30, "daylight_through_a_10_nm_film_percent": 20, "width_of_hyperbolic_range_eV": 0.0, "absorption_of_a_small_sphere_in_water_um2_per_um3": {"400 to 700 nm": 15, "700 to 1350 nm": 3.8}, "mean_interband_ε2_from_800_to_2500_nm": 37}, "structure": {"cell": {"a": 2.689, "c": 25.488}, "sites": [["Co", "3a", 0, 0, 0], ["Pd", "6c", 0, 0, 0.2506], ["Cu", "3b", 0, 0, 0.5]], "relaxed_in": "r²SCAN", "starting_structure": "a calculated one from the Alexandria database"}, "ground_state": {"method": "r²SCAN", "program": "dft", "energy_above_hull_meV_per_atom": 90, "magnetic_order": "ferromagnetic"}, "notes_on_the_results": {"notes": ["The free electrons' plasma energy is 6.51 eV (6.8 across c and 5.9 along c). The plasmon is given for light polarised across c, where the crystal conducts best. That polarisation's ε₁ first rises through zero at 8.33 eV, but with an ε₂ of 2.3 that is too damped to count as a plasmon. With such a loss a zero counts only if its width is under a fifth of its energy, and this one's width is 7.39 eV. That polarisation has no plasmon up to 24 eV.", "For light polarised across c, the ε₂ of the transitions between bands is already over 1 at 0.3 eV, the lowest energy that is looked at, so no onset is given.", "The absorption of a small sphere of it in water has no strong, clear peak between 0.5 and 5 eV, but rises to 105 μm² per μm³ by 5 eV. The sphere's plasmon needs ε₁ near −3.5 and a small ε₂.", "The remaining notes are on the crystal's structure and ground state.", "Another structure of this formula, one built by analogy with a form of MnPd₂Cu, in space group Fm-3m, lies 73 meV per atom below the crystal."]}, "run_times": {"this_property": ["r²SCAN single point with independent-particle optics (4 atoms, 5,400 k-points, 73 bands, k·p interpolation between the k-points, spin-polarised): 2.4 min on 16 vCPUs (Intel Xeon)."]}}